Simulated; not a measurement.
{"fragment": "SiICH3", "formula": "SiCH3I", "face": "Ti₅Si₃(0001)", "about": "Part of a network of reactions for the thermal atomic layer deposition of Ti5Si3 on itself. The slab was cut from the crystal at rev-vdW-DF2's lattice (a = 7.444, c = 5.105 Å), and is 7.7 Å thick, with its lowest 53% of atoms held and Si and Ti outermost. In rev-vdW-DF2 it had the lowest surface energy of 13 endings of 3 low-index faces that aren't polar, each in its smallest cell, at chemical potentials midway between those of the film's equilibria with its two neighbouring solids. It's a magnet in rev-vdW-DF2, with up to 0.3 μB on an atom, and the learned potentials that proposed its structures take no spin. In rev-vdW-DF2's tests of this slab with Cl, CO and an adatom, a finer k-mesh than the energies' moved an energy of adsorption by up to 0.005 eV (0.2%), and more held layers by 0.08 eV (3.8%), where the percentages are of those energies' mean size. The moments lie in the slab's held underside, and the calculated crystal has none. They vary by a few μB a cell with the method and the k-mesh, at little cost in energy. r²SCAN+rVV10 would make the clean slab a stronger magnet, and 10 meV an atom lower than without spin, but that state isn't used.", "method": "Plane-wave PAW DFT. rev-vdW-DF2 made the structures and vibrations, from starts that learned potentials proposed, and r²SCAN+rVV10, optB88-vdW and RPBE are single points on those structures. optB88-vdW is close kin to rev-vdW-DF2, so their agreement shows little, and RPBE has no dispersion, so it binds large fragments too weakly. A star marks what is adsorbed. Each fragment is alone in its cell on a clean face, where a film that grows is crowded and rough. Energies are electronic, with no zero-point energy unless they say so. The slab is Ti54Si36, with its lowest 48 atoms held, in a cell of 1.44 nm² by 25 Å, with a dipole correction. Its k-mesh is 2×2 shifted for structures and 3×3 shifted for energies, which are extrapolated from a Gaussian smearing of 0.2 eV. Each energy had a search for lower electronic states. rev-vdW-DF2's also tested for a magnet, and the other methods have spin only where it found one. Free molecules and solids were relaxed in rev-vdW-DF2 too, in cells and meshes of their own, and each method has one cutoff for them and the slab. Atoms count as bonded within 1.22 times the sum of their covalent radii plus 0.1 Å, and hollows of different stacking aren't told apart. Wavenumbers are with the slab held still, so by the reduced mass the stretch of a bond to one of its atoms is too low, by up to about half where that atom is much the lighter.", "search": "The learned potential PET-MAD relaxed 112 starts, which were made by docking it at random sites. It then tried 64 changes to the lowest. Another learned potential relaxed 144 more starts. DFT relaxed 2 of the proposed structures.", "known_errors": ["Against 9 binding energies of H, O and small molecules on Ru, Rh and Ir, derived from measurements, the mean absolute error was 0.33 eV (29% of the mean size) in rev-vdW-DF2, 0.49 (43%) in r²SCAN+rVV10, 0.33 (29%) in optB88-vdW and 0.29 (25%) in RPBE. In rev-vdW-DF2, all of them were too strong. RPBE's error is mostly that of NH₃ and two alkanes, which it binds too weakly or not at all. In rev-vdW-DF2, 7 differences between them of over 0.2 eV (0.61 on average) were 25% off, and 100% had the right sign. So rev-vdW-DF2 missed our pass mark (0.2 eV and 25%, with differences under 50% off and 85% right in sign). Trends between faces are barely tested. No measured case had a halogen, a precursor or a large ligand, or was on Mo or a compound.", "A random 75 early fragments were searched again, about three times as hard and from another seed. In rev-vdW-DF2 that found a state over 0.1 eV lower (3% of a mean formation energy) in 6 of them, by at most 0.8 eV. The larger ones among them had had about 50 to 65 starts on PET-MAD, where later ones have 112."], "first_starts_that_became_something_else_on_PET-MAD": {"SiCH3* + I*": 54}, "formation_energy_eV": {"reaction": "CH4(g) + SiH4(g) + HI(g) → SiICH3* + 3 H2(g)", "rev-vdW-DF2": -2.48, "r²SCAN+rVV10": -2.49, "optB88-vdW": -2.42, "RPBE": -1.31, "range": "1.18 eV, 54% of their mean size (0.07 eV without RPBE)", "signs": "agree"}, "in_rev-vdW-DF2": {"bonded": "C to 1 Ti; H to 1 Ti; Si to 3 Ti; I to 1 Ti", "bonds_to_the_slab_Å": {"C1–Ti(s)": [2.6], "H2–Ti(s)": [2.09], "Si5–Ti(s)": [2.42, 2.61, 2.83], "I6–Ti(s)": [2.8]}, "own_bonds_Å": {"C1–H2": 1.13, "C1–H3": 1.1, "C1–H4": 1.1, "C1–Si5": 1.92, "Si5–I6": 2.78}, "bader_charge_e": -0.91, "bader_charges_e": {"C1": -0.74, "H2": -0.05, "H3": 0.05, "H4": 0.04, "Si5": 0.25, "I6": -0.46}, "work_function_eV": {"clean": 4.54, "with_it": 4.6}, "d_band_centre_of_the_bonded_atoms_when_clean_eV": 0.95, "moment_of_the_cell_μB": {"clean": 2.07, "with_it": 2.81}, "largest_move_of_a_slab_atom_Å": 0.2, "wavenumbers_cm-1": "40 56 100 148 158 195 204 261 268 629 732 777 1291 1304 1423 2587 2972 3036", "poses_and_their_eV_above_it_on_the_structures_mesh": [["C to 1 Ti; H to 1 Ti; Si to 3 Ti; I to 1 Ti", 0.0], ["Si to 1 Si and 2 Ti; I to 1 Ti", 0.64]], "structure_Å": "C1 0.00 0.00 2.46; H2 0.31 -0.87 1.81; H3 0.82 0.07 3.19; H4 -0.91 -0.35 2.96; Si5 -0.31 1.73 1.70; I6 1.94 2.95 2.77; Ti(s) 0.19 -0.07 -0.13; Ti(s) -1.48 2.77 -0.15; Ti(s) 1.72 2.71 -0.01"}, "doubts": ["Some of these results are doubtful; see the notes after them."], "notes_on_the_results": {"doubts": ["It has no spin in r²SCAN+rVV10, which would make the slab a stronger magnet. Its energy includes rev-vdW-DF2's change with spin less the clean slab's, of -0.01 eV.", "It had the program's warning on its electronic state: unconfirmed state."]}, "run_times": ["a search for a fragment's poses with the learned potential PET-MAD (96 atoms): 1,045 s on 16 vCPUs (Intel Xeon).", "relaxations with a learned potential, and not DFT (96 atoms): 31 s on one shared H100.", "rev-vdW-DF2 relaxation of a slab, 3 runs (90 to 96 atoms): 360 to 1,138 s each on 16 vCPUs (AMD EPYC, Intel Xeon).", "rev-vdW-DF2 single point on a slab, with a search for lower electronic states, 5 runs (90 to 96 atoms): 38 to 9,352 s each on 16 vCPUs (AMD EPYC, Intel Xeon).", "r²SCAN+rVV10 single point on a slab, with a search for lower electronic states, 2 runs (90 to 96 atoms): 224 to 334 s each on 16 vCPUs (AMD EPYC, Intel Xeon).", "optB88-vdW single point on a slab, with a search for lower electronic states, 2 runs (90 to 96 atoms): 869 to 889 s each on 16 vCPUs (AMD EPYC).", "RPBE single point on a slab, with a search for lower electronic states, 2 runs (90 to 96 atoms): 1,175 to 2,083 s each on 16 vCPUs (AMD EPYC, Intel Xeon).", "rev-vdW-DF2 force constants of an adsorbate by finite differences in the DFT code (96 atoms): 1,574 s on 16 vCPUs (AMD EPYC)."]}